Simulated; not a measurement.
{"formula": "HfZrSi2", "space_group": "Amm2", "property": "orbital make-up of the electronic states", "method": {"name": "r²SCAN, with Löwdin's projections of the states", "program": "our DFT code", "known_error": "In our tests on 61 crystals, our DFT code and VASP agreed within 0.05 eV on a centre and 1 point on a share nine times in ten, but another choice of orbitals often changes a share by 10 to 60% of itself, and typically moves a centre by 0.1 eV, or by 0.3 for an early metal's d and 0.7 for a metal's p."}, "notes": ["Our DFT code projects the states on free atoms' orbitals, made orthogonal by Löwdin's method, and our own script averages over energy, so counts and shares are approximate.", "A shell's centre is the mean energy of the middle 80% of its filled states, over all its element's atoms, and its marks are the means around their 10% and 90% points. Its count includes its share of the bonds, so a formally empty shell has one too.", "Energies are from the Fermi level, and states are counted down to −17 eV. A shell may have gaps between its marks, so its centre is a mean and needn't be a level. Weight in a distant band can pull a mark far out, and the centre too.", "Densities of states are of both spins, and are converged to about 5%, except beside narrow peaks and in dips. Those at the Fermi level are averaged over about 0.1 eV, so beside a steep edge they take in its tail.", "The rest of the states lies in shells that aren't named, such as most elements' outer s, or in no orbital, as between the atoms. Most metals' empty p shells aren't projected on, so their neighbours' counts and shares take in part of that weight.", "These states are calculated without spin–orbit coupling, which would split Hf 5d."], "structure": {"cell": {"a": 3.743, "b": 3.732, "c": 9.871}, "sites": [["Hf", "2a", 0, 0, 0], ["Zr", "2b", 0.5, 0, 0.2911], ["Si", "2a", 0, 0, 0.7235], ["Si", "2b", 0.5, 0, 0.5668]], "relaxed_in": "r²SCAN", "starting_structure": "a calculated one from the Alexandria database"}, "values": {"filled_shells": {"Hf 5d": {"electrons_per_atom": 3.3, "centre_eV": -2.7, "lower_mark_eV": -7.2, "upper_mark_eV": -0.7}, "Zr 4d": {"electrons_per_atom": 3.3, "centre_eV": -2.58, "lower_mark_eV": -6.7, "upper_mark_eV": -0.7}, "Si 3p": {"electrons_per_atom": 2.9, "centre_eV": -4.13, "lower_mark_eV": -8.0, "upper_mark_eV": -2.0}}, "states_at_the_fermi_level_per_eV_per_atom": 0.23, "mean_states_per_eV_per_atom_in_ranges_from_the_fermi_level": {"−1.5 to 0 eV": 0.4, "−0.3 to 0 eV": 0.2, "0 to 0.3 eV": 0.3, "0 to 1.5 eV": 0.46}, "shares_at_the_fermi_level_percent": {"Zr 4d": 43, "Hf 5d": 37, "Si 3p": 13, "the rest": 7}, "states_at_the_fermi_level_per_eV_per_atom_of_its_element": {"Hf 5d": 0.34, "Zr 4d": 0.39, "Si 3p": 0.058}}, "ground_state": {"method": "r²SCAN", "program": "our DFT code", "energy_above_hull_meV_per_atom": 3, "magnetic_order": "none"}, "notes_on_the_results": {"notes": ["Within 1.5 eV of the Fermi level the density of states, per eV and atom and averaged over about 0.1 eV, is highest (0.76) at the lower end of that range. Within 1.5 eV of the Fermi level it is lowest (0.19) at −0.20 eV."]}, "run_times": {"this_property": ["Our DFT code, r²SCAN single point with density of states (4 atoms, 10×10×10 k-mesh, 6,498-point k-mesh for the density of states): 22 s on 16 vCPUs (AMD EPYC)."]}}